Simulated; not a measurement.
{"formula": "NaCa2IO6", "space_group": "P2_1/c", "property": "point defect", "of": {"defect": "Mg on Na's site"}, "method": {"name": "r²SCAN supercell at one k-point, searched from several starting structures in PBEsol, corrected for its size, and set against HSE06's band edges", "program": "VASP 6.6.1, with our DFT code for the band edges and the permittivity, and pydefect 0.10.1 for the correction"}, "notes": ["Charges from +1 to −1 were calculated, in a supercell of 80 atoms whose images lie 11.0 Å apart. There, at one mean-value k-point, away from Γ, VASP relaxed eleven defect structures with PBEsol, and then, with r²SCAN, the best at each charge that the defect held. A relaxation stops, often at its first step in the second functional, once it is predicted to gain under 4 meV more in the first or 8 meV in the second, and that gain is counted. One that runs out of steps may have up to 50 meV left. The size correction (after Kumagai and Oba) uses a static permittivity of 8.8 to 12.4 by axis.", "This Mg has its usual valence at a charge of +1, so at −1 the last electrons may be trapped on the host's atoms beside it, or lie in its own 3s shell. Only the nearest neighbours are listed, so longer bonds may be left out. HSE06 often makes so wide a gap too narrow, by a few tenths of an eV or, in the widest, by over 2 eV, so levels may lie further from one edge or both than is given, and one just inside the true gap may be missed. The edges' error also passes into the formation energies of charged states, and of those with a shallow or localised carrier.", "The remaining notes are on the crystal's structure and ground state.", "The gap in r²SCAN is typically 20 to 30% too narrow, by our tests."], "caution": "Some of these results are doubtful; see the notes after them.", "values": {"host_band_gap_eV": 4.89, "stable_charges": null, "transition_levels": [{"charges": "+1/0", "above_valence_band_eV": null, "below_conduction_band_eV": null}], "formation_energy_with_fermi_level_at_valence_band_top_eV": {"+1": -1.53, "0": null}, "formation_energy_with_fermi_level_in_mid_gap_eV": 0.92, "growth_for_these_energies": {"chemical_potentials_from_elements_at_0_K_eV": {"Mg": -5.02, "Na": -2.18}, "in_equilibrium_with": ["I₂ gas at 1000 K and 1 bar", "solid Na₅IO₆ from the Materials Project", "solid CaO from the Materials Project", "solid MgO from the Materials Project"]}}, "structure": {"cell": {"a": 5.517, "b": 5.797, "c": 9.566, "beta": 124.07}, "sites": [["Na", "2a", 0, 0, 0], ["Ca", "4e", 0.2246, 0.0593, 0.7436], ["I", "2d", 0.5, 0, 0.5], ["O", "4e", 0.1769, 0.1749, 0.4543], ["O", "4e", 0.2636, 0.7333, 0.4276], ["O", "4e", 0.3933, 0.0565, 0.2789]], "relaxed_in": "r²SCAN", "starting_structure": "a calculated one from the Materials Project"}, "ground_state": {"method": "r²SCAN", "program": "our DFT code", "energy_above_hull_meV_per_atom": 0, "magnetic_order": "none"}, "notes_on_the_results": {"notes": ["Aligned by the mean electrostatic potential, HSE06's valence-band top lies 0.84 eV below r²SCAN's, and its conduction-band bottom 0.38 eV above r²SCAN's, whose gap is 3.66 eV with the supercell's settings. These values leave out spin–orbit coupling, which hardly changes the ground state's gap. Unless it is said below, a deep level stays put while those edges move, so its depth changes by that edge's shift.", "The level (+1/0) isn't settled: at a charge of 0, the search for a trapped electron found only one that has at most a quarter of its orbital on any one atom, and whose depth this method can't give. Such a carrier can still be a small polaron that one atom shares with its neighbours. By r²SCAN or r²SCAN+rVV10, with the self-interaction taken out, most that we examined had over two thirds of their orbital on seven atoms.", "At a charge of +1, it has 6 O at 2.17 to 2.20 Å, where Na had 6 O at 2.27 to 2.36 Å. At a charge of −1, it has 6 O at 1.93 to 2.25 Å, where Na had 6 O at 2.27 to 2.36 Å.", "By these energies the crystal can't form from I₂ and O₂ at 1000 K and 1 bar (−1.06 eV for I and −1.10 eV for O), so the growth that needs the least of those gases is taken, whether or not it is the best.", "These further numbers aren't settled. A state at a charge of 0 isn't counted, since a carrier might trap itself more deeply. If it is counted, then by r²SCAN's own states, at +1, 0 and −1, the metastable (+1/0) lies 0.80 eV below the conduction-band bottom. At a charge of 0 the search for a trapped electron found one that is bound by 1.51 eV, but only 23% of it lies on its leading atom. The distortion that traps the electron costs 1.52 eV, so that its light would peak at 1.86 eV.", "At a charge of −1, but for the move of the conduction-band bottom to HSE06's, electrons are bound hardly more deeply than in the perfect crystal, if at all, and may lie on the host. So that charge isn't counted. Whether a charge more negative than 0 is stable isn't known, since that turns on an energy that this method can't give.", "These numbers aren't settled, and are only for information. The charges that came out stable are +1 and −1. With the Fermi level at the valence-band top, the formation energy came out at 3.27 eV or less at a charge of 0 and 6.50 eV at −1. A bound isn't a run's energy, but that of the next charge with a weakly bound carrier added. Counted from the valence-band top, the runs put the level (+1/−1) at 4.01 eV.", "With the Fermi level less than 1.53 eV above the valence-band top its energy is below zero, so it would form until it had pushed the Fermi level back."], "on_the_method": {"known_error": "Twenty donors' levels were 0.15 eV from measured ones on average, but the seven deeper than 0.1 eV were 0.4 off and the worst 1.4; formation energies were 0.5 eV off for Schottky and Frenkel pairs, nearly all in halides, and a like calculation of neutral oxygen vacancies was 0.8 eV off."}}, "run_times": {"this_property": ["Our DFT code, r²SCAN single point (20 atoms, 36 k-points): 14 s on 4 vCPUs (Intel Xeon).", "Our DFT code, HSE06 single point with band energies (20 atoms, 24 k-points, bands at 3 k-points): 67 s on 16 vCPUs (Intel Xeon).", "Our DFT code, r²SCAN single point with band energies (20 atoms, 72 k-points, bands at 4 k-points): 19 s on 4 vCPUs (Intel Xeon).", "Our DFT code, r²SCAN DFPT Γ-point phonons, permittivity and Born charges with their ground state (20 atoms, 36 k-points, further k-points of its own for the field's response): 41 s on 16 vCPUs (AMD EPYC).", "pydefect, finite-size charge corrections, 14 runs: 2 to 3 s each on 4 vCPUs (AMD EPYC), summing to 32 s.", "Its runs, timed or not, include those on the perfect crystal, and any on an element, but not those behind its hull of competing phases."]}}